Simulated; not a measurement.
{"formula": "Sc3Zr3In", "space_group": "P6_3/m", "property": "orbital make-up of the electronic states", "method": {"name": "r²SCAN, with Löwdin's projections of the states", "program": "our DFT code", "known_error": "In our tests on 61 crystals, our DFT code and VASP agreed within 0.05 eV on a centre and 1 point on a share nine times in ten, but another choice of orbitals often changes a share by 10 to 60% of itself, and typically moves a centre by 0.1 eV, or by 0.3 for an early metal's d and 0.7 for a metal's p."}, "notes": ["Our DFT code projects the states on free atoms' orbitals, made orthogonal by Löwdin's method, and our own script averages over energy, so counts and shares are approximate.", "A shell's centre is the mean energy of the middle 80% of its filled states, over all its element's atoms, and its marks are the means around their 10% and 90% points. Its count includes its share of the bonds, so a formally empty shell has one too.", "Energies are from the Fermi level, and states are counted down to −17 eV. A shell may have gaps between its marks, so its centre is a mean and needn't be a level. Weight in a distant band can pull a mark far out, and the centre too.", "Densities of states are of both spins, and are converged to about 5%, except beside narrow peaks and in dips. Those at the Fermi level are averaged over about 0.1 eV, so beside a steep edge they take in its tail.", "The rest of the states lies in shells that aren't named, such as most elements' outer s, or in no orbital, as between the atoms. Most metals' empty p shells aren't projected on, so their neighbours' counts and shares take in part of that weight.", "The d shell of Sc is wide enough to take in part of the neighbours' states, so its weight in the filled states and at the Fermi level can be too high.", "These states are calculated without spin–orbit coupling, which would split In 5p."], "caution": "The crystal's structure or ground state is in some doubt; see the notes after the results.", "structure": {"cell": {"a": 8.59, "c": 5.148}, "sites": [["Sc", "6h", 0.4733, 0.0984, 0.25], ["Zr", "6h", 0.0624, 0.8264, 0.25], ["In", "2c", "1/3", "2/3", 0.25]], "relaxed_in": "r²SCAN", "starting_structure": "a calculated one from the Alexandria database"}, "values": {"filled_shells": {"Sc 3d": {"electrons_per_atom": 1.8, "centre_eV": -1.11, "lower_mark_eV": -2.9, "upper_mark_eV": -0.3}, "Zr 4d": {"electrons_per_atom": 3.1, "centre_eV": -1.33, "lower_mark_eV": -2.6, "upper_mark_eV": -0.3}, "In 5s": {"electrons_per_atom": 1.2, "centre_eV": -6.01, "lower_mark_eV": -6.7, "upper_mark_eV": -3.5}, "In 5p": {"electrons_per_atom": 2.8, "centre_eV": -2.16, "lower_mark_eV": -3.6, "upper_mark_eV": -0.7}}, "states_at_the_fermi_level_per_eV_per_atom": 1.0, "mean_states_per_eV_per_atom_in_ranges_from_the_fermi_level": {"−1.5 to 0 eV": 1.06, "−0.3 to 0 eV": 0.88, "0 to 0.3 eV": 0.95, "0 to 1.5 eV": 1.29}, "shares_at_the_fermi_level_percent": {"Zr 4d": 48, "Sc 3d": 35, "In 5p": 5, "the rest": 12}, "states_at_the_fermi_level_per_eV_per_atom_of_its_element": {"Sc 3d": 0.81, "Zr 4d": 1.11, "In 5s": 0.032, "In 5p": 0.34}}, "ground_state": {"method": "r²SCAN", "program": "our DFT code", "energy_above_hull_meV_per_atom": 83, "magnetic_order": "antiferromagnetic", "kind_of_order_is_decided_in_this_method": false}, "notes_on_the_results": {"notes": ["Within 1.5 eV of the Fermi level the density of states, per eV and atom and averaged over about 0.1 eV, is highest (1.65) at +1.10 eV. Within 1.5 eV of the Fermi level it is lowest (0.67) at −1.10 eV.", "The remaining notes are on the crystal's structure and ground state.", "The magnetic order is undecided, since the lowest states are too close to rank with confidence. DFT often gives a metal weak moments that the real one lacks, so this one's may not be real."]}, "run_times": {"this_property": ["Our DFT code, r²SCAN single point with density of states (28 atoms, 84 k-points, 520-point k-mesh for the density of states, spin-polarised): 7.7 min on 16 vCPUs (AMD EPYC)."]}}